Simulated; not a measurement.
{"formula": "Zr2Zn3Sn", "space_group": "Fmmm", "property": "Mössbauer parameters", "of": {"nucleus": "119Sn"}, "method": {"name": "r²SCAN", "program": "dft", "known_error": "In our tests its isomer shifts missed 27 measured ones by 0.12 mm/s on average, and its splittings were typically a quarter off, and too large for tin(II)."}, "notes": ["The parameters are for atoms at rest. Velocities are for the γ ray of 23.87 keV. The splitting has the sign of eQVzz, for the excited level's tabulated quadrupole moment Q of −132 mb (Stone, IAEA, INDC(NDS)-0833, 2021).", "The isomer shift is against CaSnO₃ or SnO₂, from the density at the nucleus by a straight line that is fitted to the measured shifts of 27 sites. How well it ranks similar crystals hasn't been tested.", "Spin–orbit coupling is left out, which can move the gradients at and beside Sn. In our tests it moved some heavy elements' by next to nothing, and Bi's in Bi₂Se₃ by over half."], "values": {"sites": {"Sn": {"isomer_shift_mm_per_s": 1.58, "quadrupole_splitting_mm_per_s": -0.42, "Vzz_1e21_V_per_m2": 5.01, "asymmetry": 0.04, "Vzz_axis": "along a"}}}, "structure": {"cell": {"a": 6.522, "b": 8.803, "c": 15.257}, "sites": [["Zr", "8f", 0.25, 0.25, 0.25], ["Zr", "8g", 0.2481, 0, 0], ["Zn", "8i", 0, 0, 0.1605], ["Zn", "16m", 0, 0.241, 0.0801], ["Sn", "8i", 0, 0, 0.3338]], "relaxed_in": "r²SCAN", "starting_structure": "a calculated one from the Alexandria database"}, "ground_state": {"method": "r²SCAN", "program": "dft", "energy_above_hull_meV_per_atom": 27, "magnetic_order": "none"}, "notes_on_the_results": {"notes": ["By Löwdin's projections, Sn's valence shell holds 1.42 s and 3.57 p electrons, of which the p orbital along the axis of Vzz holds 1.18 electrons, and the two across it 1.20 each on average. These counts move charge from anions to cations, so they compare only between sites with like neighbours, and to about 0.03 electron. In our tests an imbalance of under 0.2 electron followed the gradient poorly. In a few test crystals an s electron was worth about +3.6 mm/s of shift, and a p electron −0.4."]}, "run_times": {"this_property": ["r²SCAN single point with electric field gradients (12 atoms, 1,024 k-points): 21 s on 16 vCPUs (AMD EPYC).", "r²SCAN single point with electric field gradients (12 atoms, 384 k-points): 32 s on 4 vCPUs (AMD EPYC).", "r²SCAN single point (12 atoms, 384 k-points): 48 s on 4 vCPUs (AMD EPYC).", "Together these used 11 vCPU-minutes."]}}